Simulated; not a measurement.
{"formula": "BaSrBiSbO6", "space_group": "P-1", "property": "elastic stiffness", "method": {"name": "r²SCAN, from the stresses under strains of about 1% with the atoms relaxed, at 0 K", "program": "dft", "known_error": "In our tests of r²SCAN on semiconductors and insulators without moments, the bulk modulus was typically 6% from the measured one (167 crystals), and the shear modulus 4%, mostly too high (57)."}, "notes": ["The constants are the independent ones, in Voigt's notation, with x along a and y in the plane of a and b.", "The first three moduli are a polycrystal's, as Hill's means of Reuss's and Voigt's bounds, and they give the sound speeds and the Debye temperature. The hydrostatic bulk modulus is a single crystal's, in the limit of zero pressure. The minimum conductivity is Cahill's estimate of what vibrations alone would carry in the same solid fully disordered, at high temperature, and isn't the crystal's.", "An elastically stable crystal can still have unstable vibrations.", "The values leave out spin–orbit coupling.", "The remaining notes are on the crystal's structure and ground state.", "With spin–orbit coupling a gap in r²SCAN is usually too narrow, so it needn't be nearer the real one than the gap without."], "values": {"bulk_modulus_GPa": 133, "shear_modulus_GPa": 57.0, "young_modulus_GPa": 150, "poisson_ratio": 0.31, "elastically_stable": true, "elastic_constants_GPa": {"C11": 210, "C12": 109, "C13": 93.7, "C22": 206, "C23": 77.6, "C33": 222, "C44": 52.8, "C55": 50.0, "C66": 68.5, "C14": -3.8, "C15": -0.4, "C16": 2.9, "C24": -1.2, "C25": 6.7, "C26": 7.2, "C34": 8.2, "C35": -4.4, "C36": 3.7, "C45": -3.7, "C46": 6.5, "C56": -1.3}, "density_g_per_cm3": 7.09, "hydrostatic_bulk_modulus_GPa": 133, "bulk_modulus_bounds_GPa": [133, 133], "shear_modulus_bounds_GPa": [55.8, 58.2], "universal_anisotropy_index": 0.22, "bulk_over_shear_modulus": 2.33, "young_moduli_along_x_y_z_GPa": [138, 144, 172], "linear_compressibilities_along_x_y_z_per_TPa": [2.17, 2.73, 2.64], "longitudinal_sound_speed_km_per_s": 5.43, "transverse_sound_speed_km_per_s": 2.83, "mean_sound_speed_km_per_s": 3.17, "debye_temperature_K": 381, "minimum_lattice_thermal_conductivity_W_per_m_K": 1.0}, "structure": {"cell": {"a": 5.999, "b": 6.007, "c": 8.468, "alpha": 89.58, "beta": 89.41, "gamma": 89.85}, "sites": [["Ba", "2i", 0.0041, 0.5198, 0.2505], ["Sr", "2i", 0.4905, 0.0302, 0.2476], ["Bi", "1a", 0, 0, 0], ["Bi", "1h", 0.5, 0.5, 0.5], ["Sb", "1b", 0, 0, 0.5], ["Sb", "1e", 0.5, 0.5, 0], ["O", "2i", 0.0861, 0.9965, 0.7289], ["O", "2i", 0.2075, 0.2542, 0.462], ["O", "2i", 0.2378, 0.299, 0.0275], ["O", "2i", 0.2557, 0.7955, 0.4502], ["O", "2i", 0.3098, 0.7691, 0.0454], ["O", "2i", 0.439, 0.5389, 0.77]], "relaxed_in": "r²SCAN", "starting_structure": "a calculated one from the Alexandria database"}, "ground_state": {"method": "r²SCAN", "program": "dft", "energy_above_hull_meV_per_atom": 19, "magnetic_order": "none"}, "notes_on_the_results": {"notes": ["The remaining notes are on the crystal's structure and ground state.", "Without spin–orbit coupling, a wide gap in r²SCAN of an oxide of Bi is typically within about 10% of the measured edge of absorption."]}, "run_times": {"this_property": ["r²SCAN relaxation in a fixed cell for the elastic constants, 13 runs (20 atoms, 64 k-points): from 15 s (3 steps) to 56 s (4 steps) on 16 vCPUs, summing to 5.8 min."]}}